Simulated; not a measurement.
{"material": "amorphous Ga₆₆Zn₁₈In₈Sn₈ oxide", "nominal_atomic_percent": {"Ga": 26.94, "In": 3.27, "O": 59.18, "Sn": 3.27, "Zn": 7.35}, "how_its_cells_were_made": "The learned potential PET-MAD-S 1.6 cooled 6 melts of about 100 atoms (starting temperature 2900 to 3300 K) at 64 to 200 K/ps, with its pressure corrected to DFT's, to 45% of their starting temperature, and then to 300 K in a few ps. VASP, in r²SCAN+rVV10 without spin, then relaxed each glass's atoms and volume at 0 K. Springs kept the hot anions from pairing. So fast a quench leaves more disorder than a real glass has, and the composition may really crystallise or unmix.", "cell": "Number 3 of 6. One cell's values scatter about the glass's.", "atoms_in_the_cell": {"Ga": 27, "In": 3, "O": 59, "Sn": 3, "Zn": 8}, "structure": {"method": "A learned potential's quench, last relaxed in r²SCAN+rVV10 by our DFT code.", "cubic_cell_side_angstrom": 10.552, "positions_angstrom": {"Ga": [[5.72, 0.18, 4.13], [9.05, 6.44, 3.36], [3.26, 9.29, 5.67], [6.36, 0.23, 0.85], [6.38, 5.82, 5.15], [9.15, 2.52, 7.23], [4.27, 6.2, 2.67], [6.19, 0.71, 7.12], [3.83, 9.42, 2.5], [1.72, 7.32, 3.8], [9.63, 0.19, 0.12], [1.91, 4.14, 7.07], [0.66, 5.44, 1.59], [6.94, 3.11, 9.24], [2.35, 4.16, 3.87], [7.53, 3.29, 4.32], [1.35, 0.54, 7.4], [7.87, 2.64, 1.39], [9.0, 0.58, 5.33], [8.44, 5.41, 0.39], [1.32, 0.18, 3.97], [2.01, 1.14, 1.02], [9.3, 8.89, 8.08], [1.37, 8.46, 0.79], [5.32, 7.84, 7.48], [6.59, 7.64, 2.21], [6.92, 8.39, 9.96]], "In": [[3.73, 9.39, 9.5], [3.67, 2.47, 8.91], [4.81, 3.03, 1.7]], "O": [[6.17, 9.38, 6.88], [10.18, 7.21, 7.38], [8.99, 9.43, 6.33], [5.71, 2.01, 8.33], [0.68, 9.45, 8.09], [10.16, 10.13, 4.14], [2.17, 7.73, 9.76], [7.79, 6.71, 5.92], [9.05, 2.29, 4.49], [7.48, 10.35, 4.25], [9.57, 6.31, 1.57], [5.22, 7.48, 9.28], [7.91, 7.61, 8.57], [3.01, 5.99, 3.98], [3.9, 3.3, 3.58], [4.58, 9.23, 4.39], [4.67, 7.89, 1.9], [1.81, 8.03, 5.68], [3.54, 8.63, 7.43], [7.8, 1.41, 6.61], [7.0, 4.23, 0.25], [3.4, 2.15, 0.42], [5.09, 6.41, 6.38], [5.09, 0.3, 2.35], [1.34, 4.63, 0.14], [0.79, 4.34, 2.99], [9.37, 3.66, 1.03], [8.49, 4.83, 3.92], [6.67, 2.75, 2.81], [10.41, 9.39, 1.14], [4.33, 4.5, 9.29], [8.79, 2.51, 9.06], [6.95, 4.68, 8.13], [2.74, 9.86, 0.84], [8.42, 0.84, 1.4], [2.18, 9.12, 3.34], [1.7, 6.99, 1.86], [6.23, 4.0, 5.41], [9.48, 4.24, 6.69], [4.27, 5.06, 1.28], [10.55, 6.92, 4.25], [6.3, 1.99, 0.37], [1.32, 3.01, 8.42], [8.01, 7.95, 3.42], [1.84, 1.39, 2.79], [9.48, 5.24, 9.4], [10.42, 1.3, 6.67], [5.17, 1.11, 5.59], [2.19, 5.77, 7.86], [5.97, 6.23, 3.41], [2.86, 0.57, 8.5], [3.66, 3.46, 6.94], [7.04, 6.76, 0.58], [2.17, 0.24, 5.67], [7.18, 9.16, 1.24], [5.7, 9.95, 9.85], [1.41, 3.83, 5.4], [8.6, 9.95, 9.41], [0.48, 1.44, 10.53]], "Sn": [[1.6, 7.64, 7.72], [8.6, 5.83, 7.64], [10.5, 3.4, 9.88]], "Zn": [[10.17, 3.94, 4.66], [5.53, 5.66, 10.36], [8.8, 9.73, 2.65], [2.77, 5.57, 9.8], [7.43, 8.63, 5.43], [4.55, 2.89, 5.33], [5.07, 4.79, 7.49], [10.3, 8.38, 5.44]]}}, "density": {"method": "The volume that VASP's r²SCAN+rVV10 gave after the learned potential's quench.", "known_error": "It was 4% from the measured density (root mean square) in 45 oxide glasses and dense films.", "g_per_cm3": 5.72}, "thermal_conductivity": {"method": "Calculated by the harmonic theory of Allen and Feldman, in r²SCAN+rVV10 without spin, by our plane-wave PAW DFT code. That relaxed the cell's atoms again at its volume, to 0.003 eV/Å, and found its force constants by perturbation theory, at 500 eV and Γ. They were interpolated to 4×4×4 wavevectors, with the long-ranged forces of the Born charges. A mode's diffusivity sums its couplings to the others by the heat flux, and we gave that sum's delta function a Gaussian's standard deviation of 1.1 meV, which is four spacings of the lower half of the modes. The modes have Bose–Einstein statistics, and the structure is frozen at every temperature. Anharmonicity, the long free paths of sound waves, any electrons' heat and a film's interfaces are left out.", "known_error": "It usually reads low, and it failed its check on films. For about 55 bulk oxide glasses at room temperature, it gave a median 0.8 of the measured value, and 0.65 to 1.1 for eight in ten. About a quarter of those were measured as diffusivities, which we multiplied by our own heat capacities. For 19 oxide and nitride films the median was 0.8 too, but that range was 0.5 to 1.6, and it predicted the changes between one laboratory's films no better than assuming none. In–Zn and In–Ga–Zn oxides read 0.45 to 0.75, and no oxide of Hf or Zr could be checked. Other temperatures are nearly unchecked, and the cold values can be much lower still, as Si₃N₄'s was at 100 K.", "cautions": ["Some of these results are doubtful; see the notes after them."], "at_300_k_w_per_m_k": 0.864, "along_x_y_and_z_at_300_k_w_per_m_k": [0.849, 0.873, 0.87], "by_temperature_w_per_m_k": {"100 K": 0.485, "150 K": 0.64, "200 K": 0.744, "250 K": 0.815, "300 K": 0.864, "400 K": 0.925, "500 K": 0.958, "600 K": 0.978}, "notes_on_the_results": {"cautions": ["In this cell, some interpolated modes away from Γ are imaginary, and are left out."]}}, "dielectric_response": {"method": "Perturbation theory in r²SCAN+rVV10 by our DFT code, on a shifted 2×2×2 mesh, with the ions' part from the harmonic modes at Γ. One soft mode can dominate that part in a cell.", "known_error": "These weren't themselves checked against measurements. In 356 oxide cells both constants were a median 2% above those of a method in VASP, whose static constant erred by about 25% against measured oxides. That one was 1.6 to 1.8 times too high for five of nine films with much La or Zr, and only 0.4 to 0.6 of the four highest measured constants, those of Nb₂O₅, SrTa₂O₆, LaLuO₃ and a bismuth borate.", "electronic_dielectric_constant": 3.84, "static_dielectric_constant": 13.5, "mean_born_charges_e": {"Ga": 2.93, "In": 3.37, "O": -2.02, "Sn": 4.07, "Zn": 2.22}}, "notes_on_the_results": {"remarks": ["1 of the 6 melts showed Bragg peaks at first, and ended amorphous only when cooled again, faster."]}, "run_times": ["r²SCAN+rVV10 relaxation, perturbation theory with a field and Allen–Feldman sums in our DFT code (100 atoms): 538 s on 16 vCPUs (AMD EPYC)."]}